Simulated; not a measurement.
{"formula": "Ti3NiBi", "space_group": "P2_1/m", "property": "magnetic ground state among collinear orders", "method": {"name": "r²SCAN", "program": "dft", "known_error": "On metals with no moment on V to Ni or in an f shell in our tests, it told rightly whether a magnet has a net moment or is an antiferromagnet in 4 of 7, gave moments to 7 of 18 that have no magnetic order, and made weak magnets' moments several times too large. Its competing phases and elements may have used any of our builds. Put on one zero, their energies agreed within 0.13 meV per atom in nine of ten, but about one magnetic run in fifty ended in another state."}, "notes": ["The moments are spins alone, and a site's is that within a sphere whose radius is about 0.4 of its atom's shortest bond.", "A label such as Ti1 counts that element's sites, in the structure's order.", "The values with spin–orbit coupling rest on a further run, with no atom moved and the spins started along c. All the others leave it out.", "r²SCAN can give a metal moments that are too large, or that the real one lacks, and can choose the wrong order."], "caution": "Some of these results are doubtful; see the notes after them.", "values": {"magnetic_order": "antiferromagnetic", "kind_of_order_is_decided_in_this_method": true, "net_moment_μB_per_formula_unit": 0.0, "site_moments_μB": {"Ti1": [0.43, -0.43], "Ti2": [0.11, -0.11], "Ti3": [0.55, -0.55], "Ni": [0.1, -0.1]}, "with_spin_orbit": {"sizes_of_spin_moments_μB": {"Ti": {"from": 0.11, "to": 0.55}}}, "without_it_on_the_same_k_points": {"sizes_of_spin_moments_μB": {"Ti": {"from": 0.11, "to": 0.55}}}, "list_of_orders": [{"order": "the ground state's order (spins opposed in none of the Ti3–Ti3 pairs at 2.83 Å, all of the Ti1–Ti1 pairs at 3.23 Å, all at 5.05 Å and all of the Ti3–Ti3 pairs at 7.00 Å)", "energy_meV_per_magnetic_atom": -7.5}, {"order": "spins opposed in none of the Ti3–Ti3 pairs at 2.83 Å, all of the Ti1–Ti1 pairs at 3.23 Å, none at 5.05 Å and all of the Ti3–Ti3 pairs at 7.00 Å", "energy_meV_per_magnetic_atom": -6.3}, {"order": "spins opposed in none of the Ti3–Ti3 pairs at 2.83 Å, none of the Ti1–Ti1 pairs at 3.23 Å, all at 5.05 Å and none of the Ti3–Ti3 pairs at 7.00 Å (0.2 to 0.5 μB on Ti)", "energy_meV_per_magnetic_atom": -0.4}, {"order": "parallel spins (0.2 to 0.5 μB on Ti)", "energy_meV_per_magnetic_atom": 0}, {"order": "spins opposed in all of the Ti3–Ti3 pairs at 2.83 Å, all of the Ti1–Ti1 pairs at 3.23 Å, none at 5.05 Å and none of the Ti3–Ti3 pairs at 7.00 Å (0.4 μB on Ti)", "energy_meV_per_magnetic_atom": 10.1}]}, "structure": {"cell": {"a": 7.012, "b": 3.775, "c": 7.309, "beta": 111.66}, "sites": [["Ti", "2e", 0.0027, 0.25, 0.3202], ["Ti", "2e", 0.2948, 0.25, 0.1114], ["Ti", "2e", 0.6639, 0.25, 0.5597], ["Ni", "2e", 0.9207, 0.25, 0.8999], ["Bi", "2e", 0.3393, 0.25, 0.7338]], "relaxed_in": "r²SCAN", "starting_structure": "a calculated one from the Alexandria database"}, "ground_state": {"method": "r²SCAN", "program": "dft", "energy_above_hull_meV_per_atom": 69}, "notes_on_the_results": {"notes": ["By their coarse meshes of k-points, the list's energies can be several meV off.", "Spins are parallel out to 2.88 Å, and opposed in all of the Ti1–Ti1 pairs at 3.25 Å and in all of the Ti1–Ti3 pairs at 3.43 Å.", "This is the lowest state found from 13 collinear starts. The list's distances and energies, per magnetic atom, are from rougher runs with fewer k-points, on the structure relaxed from parallel spins. With the two compared states relaxed and with the full k-points, this state lies 8.2 meV per magnetic atom below parallel spins. The list leaves out further states, from +6.8 up. The atoms that count as magnetic here are 2/3 of the Ti."]}}